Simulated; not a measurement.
{"material": "amorphous SiO₂/largely crystalline HfO₂ with an oxide layer of 50% Mg and 50% Tm, at 3.6×10¹⁴ cations/cm²", "family": "thinner and thicker dipole layers between amorphous silica and largely crystalline hafnia", "design": {"dopant": "Mg", "codopant": "Tm", "share": 50, "cations": 4}, "added_cations_1e14_per_cm2": {"Mg": 1.81, "Tm": 1.81}, "method": "Learned potentials made this structure. NEP89 quenched the two films, and PET-MAD relaxed them, and then, with every mass set to 25 u, melted the middle of the stack at 5000 K, held it at 3200 K for 4.5 ps, cooled it to 1400 K in 9 ps and then to 100 K, and relaxed it. r²SCAN in our DFT code at 500 eV (PAW, Γ point, dipole correction) then relaxed it for up to 12 steps, towards 0.12 eV/Å. Atoms tagged 0 stayed where the potentials put them, and those tagged 2 moved as one body. The undoped stacks' and crystalline oxides' values were calculated beforehand in our DFT code, with the same PAW files. A threshold shift is the vacuum step of a blank, which is the same stack with a layer of HfO₂, less this stack's. The learned potential is poor for open 4f shells, so it melted Lu in place of Tm, and only the DFT relaxation tells the two apart. There Tm is trivalent, with its 4f electrons held in the core, so their levels are left out of the gap. The blank's layer has as many cations as this one. What HSE06 adds to the blank is taken from a blank with eight. No cell was tested for whether bonds still join the silica to the hafnia.", "check_against_measurements": "At this dose the method failed its check. With La, Al and Y, mean shifts from the blank were 0.165 V off, where predicting no shift gives 0.166, though the three came out in the measured order. From the stack with no layer, which wasn't the check's zero, they were 0.05 V off. The measured values were interpolated or scaled from other doses, and the other elements and quantities are unchecked at this one. Measured with Mg alone, in other stacks: −0.2 V (Ritzenthaler et al., ICICDT 2015) and −0.5 V (Sato et al., VLSI Symposium 2008), both at unknown doses. No measured shift was compared for Tm.", "limits": "There is no silicon channel, gate metal or fixed charge, and the layer was put at the interface by hand. The potentials have no explicit long-range electrostatics. PET-MAD's energies favour large dipoles more than r²SCAN's do, so it probably exaggerates differences between layers. The slab's free faces can set its gap. The melt's height is fixed by an assumed volume for each oxide, which the added thickness mostly repeats.", "note": "This is one small glass. Its step scatters from glass to glass by 0.6 to 1.2 V, depending on the layer, so only the mean of many is a prediction. A state's shares are as our DFT code divides it among the atoms, and another division would give other shares.", "caution": "Some of these results are doubtful; see the notes after them.", "zero_of_the_shifts": "The blank only adds HfO₂ to HfO₂, which should shift nothing, yet its vacuum step lies 0.21 ± 0.05 V from that of the stack with no layer, for an unknown cause. So the zero of these shifts is unsure by about that much, and those from the blank were mostly more negative than the measured ones.", "threshold_shift_of_all_cells_V": {"mean": -0.26, "standard_error": 0.084, "cells": 127, "mean_from_the_stack_with_no_layer": -0.047}, "r2SCAN": {"vacuum_step_hafnia_less_silica_eV": -1.74, "slab_gap_eV": 4.018, "highest_filled_state_shares": {"O": 0.93, "Si": 0.07, "Hf": 0.0, "Tm": 0.0, "Mg": 0.0}, "lowest_empty_state_shares": {"O": 0.49, "Si": 0.01, "Hf": 0.47, "Tm": 0.03, "Mg": 0.01}, "threshold_shift_V": 0.145, "largest_force_left_eV_per_angstrom": 0.075, "dopants": {"Mg": {"effective_coordination_number": 3.78, "oxygen_bond_angstrom": 1.989, "share_of_its_oxygens_on_Si": 0.78, "share_of_its_oxygens_on_Hf": 0.44}, "Tm": {"effective_coordination_number": 4.56, "oxygen_bond_angstrom": 2.186, "share_of_its_oxygens_on_Si": 0.22, "share_of_its_oxygens_on_Hf": 0.89}}, "Si_O_Si_bridges": 42, "oxygens_on_one_Si": 11, "O_O_bonds": 0}, "structure_from_the_learned_potentials": {"cell_angstrom": [10.5, 10.5, 28.0], "elements": "O O Si O O O O O O Si Si O Si Si Si O O O Si O O O Si O O O Si Si O O Si O O O Si O Si O O Si O O O O O Si O Si O Si Si O O Si Si Si O O O O O Si O O O O Si Si O O O O Hf O O Hf Hf O O Hf O O O Hf O O O O O O O O O Hf O O O Hf Hf O O Hf O Hf O O Hf O Hf O Hf O O O Hf O Hf Hf O O O O O Hf Hf O Hf Hf Hf Hf O O O O O O Hf O O O O Hf O O Tm O O O Mg O Tm Mg O", "tags": "011110111000001011111011111000010110111000100010011000110110111011010101211221211111222112112222112221111222212121111222221121121111112211222222111111111", "positions_angstrom": [[4.499, 5.243, 8.236], [1.799, 5.438, 11.615], [6.373, 3.526, 11.61], [5.663, 2.338, 14.616], [3.275, 9.544, 9.787], [5.368, 9.921, 8.066], [8.332, 2.014, 14.144], [1.77, 3.062, 10.188], [8.43, 6.933, 11.155], [0.792, 3.009, 8.886], [7.914, 2.068, 6.612], [8.447, 5.785, 8.745], [2.76, 0.124, 5.872], [0.438, 2.083, 6.102], [7.85, 6.988, 9.651], [2.792, 8.955, 5.458], [2.636, 8.073, 11.884], [10.154, 9.355, 7.119], [8.816, 7.528, 12.647], [8.258, 8.397, 8.937], [10.253, 9.745, 9.852], [0.823, 3.657, 5.717], [2.786, 9.569, 11.288], [5.925, 0.795, 10.08], [4.611, 5.525, 15.996], [9.602, 1.102, 11.601], [1.47, 3.82, 11.665], [3.788, 9.513, 8.259], [1.086, 4.467, 8.168], [6.609, 2.054, 5.607], [2.963, 7.455, 6.289], [3.812, 0.197, 11.936], [4.731, 3.863, 5.982], [5.735, 4.551, 10.561], [5.102, 5.746, 9.653], [4.02, 1.155, 5.453], [3.031, 6.477, 11.717], [9.495, 9.028, 12.329], [1.376, 10.305, 11.738], [8.201, 5.135, 7.288], [9.337, 1.757, 5.859], [6.716, 5.608, 6.719], [7.802, 2.979, 11.108], [8.079, 3.522, 7.316], [2.84, 0.066, 7.491], [6.01, 0.874, 8.482], [6.24, 6.896, 9.561], [5.057, 2.26, 6.14], [9.622, 5.495, 6.518], [9.376, 2.637, 11.067], [5.412, 0.724, 11.634], [3.342, 8.028, 7.766], [1.396, 0.926, 5.412], [5.08, 5.308, 6.707], [10.243, 10.139, 11.429], [7.079, 3.017, 14.287], [7.493, 1.018, 7.803], [10.335, 3.643, 11.901], [9.889, 6.61, 13.427], [1.676, 6.366, 6.306], [6.307, 10.329, 12.552], [4.866, 1.258, 15.503], [9.803, 2.785, 9.522], [4.261, 6.503, 5.908], [5.347, 2.324, 11.933], [6.715, 4.149, 13.105], [0.707, 5.04, 6.655], [9.566, 9.215, 8.505], [0.707, 1.94, 7.684], [3.85, 6.418, 10.358], [5.08, 1.998, 7.752], [3.469, 0.746, 14.765], [9.091, 4.782, 21.05], [5.869, 10.473, 15.648], [7.245, 8.787, 17.636], [3.84, 2.195, 22.155], [7.34, 2.196, 22.157], [8.415, 0.221, 16.494], [5.589, 6.144, 22.53], [2.02, 9.978, 15.628], [1.956, 10.347, 19.011], [9.413, 8.334, 15.477], [9.157, 4.807, 18.951], [9.691, 1.239, 15.403], [0.336, 8.918, 20.774], [9.092, 3.34, 22.579], [3.839, 8.917, 20.77], [3.995, 6.162, 12.988], [4.551, 1.875, 16.956], [3.844, 6.196, 20.571], [2.053, 8.194, 14.851], [2.158, 2.297, 18.324], [7.334, 8.916, 20.772], [9.084, 10.03, 21.057], [7.338, 6.198, 20.571], [9.085, 0.896, 22.529], [2.011, 5.231, 18.84], [0.246, 6.128, 18.418], [5.587, 10.034, 21.06], [7.344, 3.667, 20.763], [2.089, 3.337, 22.573], [0.542, 1.255, 18.509], [5.518, 10.424, 18.78], [0.25, 6.783, 15.235], [9.083, 7.443, 18.703], [0.34, 6.198, 20.57], [5.592, 4.784, 21.048], [5.588, 0.899, 22.536], [0.336, 7.441, 22.16], [9.185, 10.458, 18.929], [3.838, 7.442, 22.16], [0.854, 0.641, 14.404], [9.084, 8.586, 22.584], [5.833, 5.029, 18.983], [8.534, 4.074, 17.2], [3.48, 9.853, 17.053], [7.058, 6.813, 18.62], [0.338, 2.194, 22.153], [2.087, 6.142, 22.526], [3.842, 3.666, 20.761], [2.088, 0.895, 22.526], [0.336, 0.947, 20.57], [7.459, 2.537, 17.93], [7.389, 0.665, 18.267], [7.334, 7.441, 22.161], [7.446, 7.574, 13.555], [3.438, 6.592, 14.806], [2.087, 10.029, 21.054], [9.427, 8.907, 17.315], [5.313, 8.954, 16.994], [5.076, 7.402, 18.204], [10.008, 2.505, 16.912], [0.468, 10.474, 16.87], [5.25, 7.937, 15.216], [3.845, 0.947, 20.572], [2.087, 8.585, 22.582], [3.619, 0.928, 18.468], [7.447, 5.959, 16.918], [7.335, 0.947, 20.573], [0.34, 3.667, 20.759], [5.585, 8.588, 22.588], [2.091, 4.781, 21.048], [9.088, 6.144, 22.528], [5.59, 3.342, 22.574], [6.576, 6.04, 14.992], [1.85, 5.594, 15.084], [0.724, 7.689, 17.237], [2.29, 3.085, 12.778], [2.371, 1.286, 13.156], [7.524, 4.088, 15.401], [4.035, 5.522, 18.144], [6.433, 9.22, 14.063], [10.076, 5.383, 16.577]]}, "structure_after_r2SCAN": {"cell_angstrom": [10.5, 10.5, 28.0], "elements": "O O Si O O O O O O Si Si O Si Si Si O O O Si O O O Si O O O Si Si O O Si O O O Si O Si O O Si O O O O O Si O Si O Si Si O O Si Si Si O O O O O Si O O O O Si Si O O O O Hf O O Hf Hf O O Hf O O O Hf O O O O O O O O O Hf O O O Hf Hf O O Hf O Hf O O Hf O Hf O Hf O O O Hf O Hf Hf O O O O O Hf Hf O Hf Hf Hf Hf O O O O O O Hf O O O O Hf O O Tm O O O Mg O Tm Mg O", "tags": "011110111000001011111011111000010110111000100010011000110110111011010101211221211111222112112222112221111222212121111222221121121111112211222222111111111", "positions_angstrom": [[4.499, 5.243, 8.236], [1.802, 5.57, 11.528], [6.376, 3.653, 11.613], [5.726, 2.676, 14.642], [3.292, 9.6, 9.79], [5.368, 9.921, 8.066], [8.407, 2.343, 14.175], [1.76, 3.097, 10.195], [8.4, 6.986, 11.176], [0.792, 3.009, 8.886], [7.914, 2.068, 6.612], [8.447, 5.785, 8.745], [2.76, 0.124, 5.872], [0.438, 2.083, 6.102], [7.872, 7.012, 9.641], [2.792, 8.955, 5.458], [2.591, 8.196, 11.874], [10.189, 9.366, 7.098], [8.793, 7.697, 12.621], [8.339, 8.409, 8.948], [10.205, 9.981, 9.787], [0.823, 3.657, 5.717], [2.77, 9.692, 11.278], [5.894, 0.87, 10.077], [4.608, 5.896, 16.015], [9.599, 1.256, 11.646], [1.459, 3.955, 11.619], [3.788, 9.513, 8.259], [1.086, 4.467, 8.168], [6.609, 2.054, 5.607], [2.963, 7.455, 6.289], [3.801, 0.315, 11.935], [4.731, 3.863, 5.982], [5.71, 4.648, 10.559], [5.099, 5.827, 9.63], [4.02, 1.155, 5.453], [3.028, 6.61, 11.692], [9.465, 9.166, 12.229], [1.358, 10.435, 11.694], [8.201, 5.135, 7.288], [9.337, 1.757, 5.859], [6.716, 5.608, 6.719], [7.789, 3.092, 11.086], [8.079, 3.522, 7.316], [2.84, 0.066, 7.491], [6.01, 0.874, 8.482], [6.262, 6.951, 9.5], [5.057, 2.26, 6.14], [9.622, 5.495, 6.518], [9.363, 2.765, 11.052], [5.402, 0.856, 11.633], [3.342, 8.028, 7.766], [1.396, 0.926, 5.412], [5.08, 5.308, 6.707], [10.226, 10.303, 11.378], [7.15, 3.336, 14.307], [7.493, 1.018, 7.803], [10.32, 3.816, 11.835], [9.885, 6.876, 13.488], [1.676, 6.366, 6.306], [6.323, 10.5, 12.555], [4.914, 1.592, 15.505], [9.794, 2.82, 9.503], [4.261, 6.503, 5.908], [5.342, 2.454, 11.942], [6.764, 4.357, 13.056], [0.707, 5.04, 6.655], [9.585, 9.295, 8.48], [0.707, 1.94, 7.684], [3.887, 6.562, 10.352], [5.08, 1.998, 7.752], [3.516, 1.064, 14.792], [9.139, 5.293, 21.104], [5.921, 10.809, 15.643], [7.285, 9.199, 17.665], [3.888, 2.706, 22.209], [7.388, 2.707, 22.211], [8.459, 0.67, 16.56], [5.637, 6.655, 22.584], [2.058, 10.332, 15.699], [1.998, 10.811, 19.059], [9.468, 8.797, 15.488], [9.19, 5.275, 18.986], [9.772, 1.625, 15.449], [0.384, 9.429, 20.828], [9.14, 3.851, 22.633], [3.887, 9.428, 20.825], [3.967, 6.346, 12.996], [4.616, 2.216, 16.961], [3.892, 6.707, 20.625], [2.104, 8.572, 14.87], [2.231, 2.734, 18.347], [7.382, 9.427, 20.826], [9.132, 10.541, 21.111], [7.386, 6.709, 20.625], [9.133, 1.407, 22.583], [2.042, 5.705, 18.91], [0.288, 6.606, 18.464], [5.635, 10.545, 21.114], [7.392, 4.178, 20.817], [2.137, 3.848, 22.627], [0.597, 1.722, 18.551], [5.574, 10.861, 18.835], [0.284, 7.205, 15.254], [9.131, 7.898, 18.735], [0.388, 6.709, 20.624], [5.64, 5.295, 21.102], [5.636, 1.41, 22.59], [0.384, 7.952, 22.214], [9.243, 10.916, 18.98], [3.886, 7.953, 22.214], [0.899, 0.942, 14.434], [9.132, 9.097, 22.638], [5.887, 5.474, 19.034], [8.61, 4.507, 17.225], [3.521, 10.239, 17.118], [7.123, 7.236, 18.642], [0.386, 2.705, 22.208], [2.135, 6.653, 22.58], [3.89, 4.177, 20.815], [2.136, 1.406, 22.581], [0.384, 1.458, 20.624], [7.546, 2.99, 18.006], [7.44, 1.126, 18.329], [7.382, 7.952, 22.215], [7.444, 7.809, 13.549], [3.458, 6.951, 14.782], [2.135, 10.54, 21.109], [9.46, 9.361, 17.342], [5.354, 9.349, 17.024], [5.127, 7.79, 18.208], [10.071, 2.945, 16.923], [0.518, 10.922, 16.924], [5.284, 8.282, 15.263], [3.894, 1.458, 20.626], [2.136, 9.096, 22.636], [3.674, 1.349, 18.509], [7.49, 6.346, 16.941], [7.383, 1.458, 20.627], [0.388, 4.178, 20.813], [5.633, 9.1, 22.643], [2.14, 5.292, 21.102], [9.136, 6.655, 22.582], [5.638, 3.853, 22.628], [6.568, 6.352, 15.042], [1.866, 5.992, 15.116], [0.778, 8.155, 17.266], [2.279, 3.276, 12.764], [2.41, 1.48, 13.148], [7.577, 4.429, 15.413], [4.074, 5.918, 18.175], [6.495, 9.492, 14.106], [10.129, 5.842, 16.624]]}, "notes_on_the_results": {"known_limit": "Where our DFT code holds a lanthanide's 4f shell in the core, it uses pslibrary's PAW files with an added f projector. That projector was set by agreement with VASP, so a repeat in VASP isn't wholly independent. "}, "run_times": ["melt and quench of 2 cells with the learned potential PET-MAD, 64 runs (153 atoms): 1,889 to 3,567 s each on 4 vCPUs (AMD EPYC, Intel Xeon).", "r²SCAN relaxation in our DFT code, 128 runs (153 atoms): 100 to 646 s each on 16 vCPUs (AMD EPYC, Intel Xeon).", "HSE06 single point in our DFT code, 4 runs (153 atoms): 414 to 759 s each on 16 vCPUs (AMD EPYC)."]}